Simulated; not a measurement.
{"formula": "C19H18FNO", "space_group": "P2_1", "property": "spin–orbit splittings at the band edges", "method": {"name": "r²SCAN with spin–orbit coupling", "program": "dft", "known_error": "In our tests on 11 semiconductors with no atom heavier than tellurium, r²SCAN's split-off energies were typically 5% under the measured ones (in Carrier and Wei, arXiv:cond-mat/0403409), while its gaps are usually too narrow, and its spin splittings have had only one test against measurement (Sakano et al., arXiv:1205.3005)."}, "notes": ["The bands, and so the gap, were made self-consistent with spin–orbit coupling, with no atom moved.", "Coordinates of k are in the reciprocal axes of the conventional cell.", "The remaining notes are on the crystal's structure and ground state.", "In a crystal of molecules, the gap in r²SCAN+rVV10 was typically 35 to 45% narrower than by G₀W₀ in our tests."], "structure": {"cell": {"a": 7.723, "b": 10.284, "c": 9.175, "beta": 95.05}, "sites": [["C", "2a", 0.0039, 0, 0.3422], ["C", "2a", 0.0442, 0.3436, 0.9055], ["C", "2a", 0.0938, 0.9316, 0.109], ["C", "2a", 0.1173, 0.0097, 0.2335], ["C", "2a", 0.1335, 0.4122, 0.672], ["C", "2a", 0.1338, 0.426, 0.2858], ["C", "2a", 0.1539, 0.8942, 0.8468], ["C", "2a", 0.1572, 0.3338, 0.7957], ["C", "2a", 0.2083, 0.7843, 0.7878], ["C", "2a", 0.2238, 0.942, 0.9953], ["C", "2a", 0.2256, 0.6518, 0.3749], ["C", "2a", 0.2668, 0.5256, 0.3339], ["C", "2a", 0.3407, 0.6963, 0.8647], ["C", "2a", 0.3565, 0.7355, 0.4304], ["C", "2a", 0.3777, 0.7311, 0.026], ["C", "2a", 0.3963, 0.8777, 0.0443], ["C", "2a", 0.4292, 0.0703, 0.6015], ["C", "2a", 0.4405, 0.4859, 0.3448], ["C", "2a", 0.4713, 0.1945, 0.5557], ["H", "2a", 0.0214, 0.0633, 0.4369], ["H", "2a", 0.0226, 0.0672, 0.8116], ["H", "2a", 0.0643, 0.283, 1.0025], ["H", "2a", 0.0918, 0.6853, 0.3672], ["H", "2a", 0.1511, 0.7553, 0.6808], ["H", "2a", 0.2232, 0.4066, 0.588], ["H", "2a", 0.2215, 0.0804, 0.2441], ["H", "2a", 0.2645, 0.2656, 0.8077], ["H", "2a", 0.27, 0.6975, 0.0862], ["H", "2a", 0.2953, 0.5957, 0.8524], ["H", "2a", 0.2946, 0.0388, 0.5944], ["H", "2a", 0.3231, 0.8326, 0.4639], ["H", "2a", 0.3699, 0.2574, 0.5065], ["H", "2a", 0.4348, 0.9048, 0.1578], ["H", "2a", 0.4614, 0.7, 0.8094], ["H", "2a", 0.4708, 0.3882, 0.3112], ["H", "2a", 0.4948, 0.9152, 0.9761], ["H", "2a", 0.4939, 0.6813, 0.0729], ["O", "2a", 0.162, 0.3099, 0.3062], ["N", "2a", 0.0195, 0.9727, 0.7807], ["F", "2a", 0.2566, 0.0784, 0.9785]], "relaxed_in": "r²SCAN+rVV10", "starting_structure": "a measured one from the Crystallography Open Database"}, "values": {"r²SCAN_gap_without_the_coupling_eV": 3.5, "r²SCAN_gap_with_the_coupling_eV": 3.5, "valence_top_at": "zone-boundary point k = (0.5, 0, 0)", "conduction_bottom_at": "near k = (0.5, 0, −0.33)", "valence_spin_splitting_meV": 0, "valence_spin_splitting_coefficient_α_eV_Å": "under 0.05", "conduction_spin_splitting_meV": 0, "conduction_spin_splitting_coefficient_α_eV_Å": "under 0.05"}, "ground_state": {"method": "r²SCAN+rVV10", "program": "dft", "energy_above_hull_meV_per_atom": 186, "magnetic_order": "none"}, "notes_on_the_results": {"notes": ["Without the coupling, neither edge is a threefold level that lies clear of the other bands, so no split-off energy is given.", "Spins at the valence edge: the band's two branches lie within 1 meV of each other. Near the zone-boundary point k = (0.5, 0, 0) they have no splitting that is linear in k, or one with a coefficient under 0.05 eV Å.", "Spins at the conduction edge: the band's two branches lie within 1 meV of each other. Near the zone-boundary point k = (0.5, 0, −0.5) they have no splitting that is linear in k, or one with a coefficient under 0.05 eV Å."]}, "run_times": {"this_property": ["r²SCAN single point, 2 runs (80 atoms): 15 s (16 k-points) and 61 s (60 k-points) on 16 vCPUs (Intel Xeon).", "r²SCAN single point with band energies, 2 runs (80 atoms, 16 k-points): 65 s (bands at 23 k-points) and 82 s (bands at 51 k-points) on 16 vCPUs (Intel Xeon).", "r²SCAN+SOC single point with band energies (80 atoms, 16 k-points, with a search for the band edges over many further k-points): 6.1 min on 16 vCPUs (Intel Xeon).", "Together these used 2.6 vCPU-hours."]}}